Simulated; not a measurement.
{"fragment": "NH3", "formula": "H3N", "covered_by": "NH*, 10 in the cell, or 9.1 a nm²", "face": "Ir(211)", "about": "Part of a network of reactions for the thermal atomic layer deposition of Ir on itself. The slab was cut from the crystal at rev-vdW-DF2's lattice (a = 3.859 Å), and is 8.5 Å thick, with its lowest 50% of atoms held. It has (111) terraces three atoms wide, between (100) steps. In rev-vdW-DF2's tests of this slab with Cl, CO and an adatom, a finer k-mesh than the energies' moved an energy of adsorption by up to 0.008 eV (0.4%), a wider cell (where the site was the same) by 0.009 eV (0.5%), and more held layers by 0.02 eV (1.2%), where the percentages are of those energies' mean size.", "method": "Plane-wave PAW DFT in our DFT code. rev-vdW-DF2 made the structures and vibrations, from starts that learned potentials proposed, and r²SCAN+rVV10, optB88-vdW and RPBE are single points on those structures. optB88-vdW is close kin to rev-vdW-DF2, so their agreement shows little. RPBE has no dispersion, so it binds large fragments too weakly, to the slab and to each other. A star marks what is adsorbed. Energies are electronic, with no zero-point energy unless they say so. PET-MAD ran with D3 dispersion. The slab is Ir72, with its lowest 36 atoms held, in a cell of 1.09 nm² by 25 Å, with a dipole correction. Its k-mesh is 2×2 shifted for structures and 3×3 shifted for energies, which are extrapolated from a Gaussian smearing of 0.2 eV. Each energy had a search for lower electronic states. rev-vdW-DF2's also tested for a magnet, and the other methods have spin only where it found one. In a bond or a structure the slab's atoms are marked (s) and the layer's (l), and z is from the slab's highest atom under the layer alone. Atoms count as bonded within 1.22 times the sum of their covalent radii plus 0.1 Å, and hollows of different stacking aren't told apart. Wavenumbers are with the slab held still, so by the reduced mass the stretch of a bond to one of its atoms is too low, by up to about half where that atom is much the lighter. The layer is held still too, so the stretch of a heavy atom's bond to one of its light atoms can be several times too low. The layer's copies are spectators, and whatever the equation names is added to them. Every structure has that same count, which stay whole on the slab but are arranged anew, and its energy is taken against the layer alone, as its own search arranged it, which needn't be the lowest way. What is added can squeeze the spectators into the rest of a small cell, which can cost more than on a wide face at this coverage. Only a metal atom that is added, bare or in a complex, may bond to spectators, and not if one of its ligands is their like. Any other bond to one counts as another species, and so as another step. Whether such a layer would form, or last at a process's temperature, isn't tested here.", "the_layer_alone_in_rev-vdW-DF2": {"copies_by_their_bonds": {"N to 3 Ir": 5, "N to 2 Ir": 5}}, "known_errors": ["Against 9 binding energies of H, O and small molecules on Ru, Rh and Ir, derived from measurements, the mean absolute error was 0.33 eV (29% of the mean size) in rev-vdW-DF2, 0.49 (43%) in r²SCAN+rVV10, 0.33 (29%) in optB88-vdW and 0.29 (25%) in RPBE. In rev-vdW-DF2, all of them were too strong. RPBE's error is mostly that of NH₃ and two alkanes, which it binds too weakly or not at all. In rev-vdW-DF2, 7 differences between them of over 0.2 eV (0.61 on average) were 25% off, and 100% had the right sign. So rev-vdW-DF2 missed our pass mark (0.2 eV and 25%, with differences under 50% off and 85% right in sign). Trends between faces are barely tested. No measured case had a halogen, a precursor or a large ligand, or was on Mo or a compound.", "That check is of clean faces. Among spectators only two values were checked, water's binding among O on Ru and CO's barrier to burning among O on Rh (with 0.44 of a layer, against the measured 0.5), and the mean absolute error was 0.18 eV (20% of the mean size) in rev-vdW-DF2, 0.33 (37%) in r²SCAN+rVV10, 0.18 (21%) in optB88-vdW and 0.27 (30%) in RPBE. These are too few for a pass.", "A lower arrangement may exist. A fragment that is no step's reactant has seldom had such a start.", "Of 161 random states and tops on covered faces, a search twice as long from another seed found one lower by over 0.1 eV for 29 (18%), by 1.12 eV at most, and only a higher one for 25. It found one for 1 of the 2 that had none.", "In 14 random cases with no spin in the narrower cells, VASP's r²SCAN+rVV10 gave the saddles' heights over their two ends within 0.008 eV of this program's on average (1.0% of their mean size), and 0.04 eV at worst."], "search": "The learned potential PET-MAD relaxed 68 starts, and then 48 changes to the lowest. Some were set aside, as two spectators came within bonding distance (2 starts). Another learned potential relaxed the lowest again. DFT relaxed 5 of the proposed structures.", "reaction": "NH3(g) → NH3*", "its_energy_eV": {"covered": {"rev-vdW-DF2": -0.91, "r²SCAN+rVV10": -1.08, "optB88-vdW": -0.94, "RPBE": -0.29, "range": "0.79 eV, 98% of their mean size (0.17 eV without RPBE)", "signs": "agree"}, "clean": {"rev-vdW-DF2": -1.46, "r²SCAN+rVV10": -1.63, "optB88-vdW": -1.43, "RPBE": -0.95}}, "rise_from_the_clean_face_eV": {"rev-vdW-DF2": 0.55, "r²SCAN+rVV10": 0.55, "optB88-vdW": 0.49, "RPBE": 0.66, "range": "0.17 eV, 30% of their mean size (0.06 eV without RPBE)", "signs": "agree"}, "in_rev-vdW-DF2": {"bonded": "N to 1 Ir", "bonded_on_the_clean_face": "N to 1 Ir", "bonds_to_the_slab_Å": {"N1–Ir(s)": [2.13]}, "own_bonds_Å": {"N1–H2": 1.07, "N1–H3": 1.02, "N1–H4": 1.02}, "bader_charge_e": 0.21, "bader_charges_e": {"N1": -1.01, "H2": 0.47, "H3": 0.38, "H4": 0.37}, "work_function_eV": {"the_layer_alone": 3.67, "with_it": 3.59}, "wavenumbers_cm-1": "103 252 292 430 755 863 1276 1548 1588 2620 3358 3428", "to_the_nearest_spectators_Å": ["H2–N(l) 1.75", "N1–N(l) 2.94", "H4–N(l) 3.49"], "structure_Å": "N1 0.00 0.00 1.11; H2 -0.61 -0.87 1.17; H3 0.88 -0.13 1.62; H4 -0.49 0.80 1.53; Ir(s) 0.49 0.54 -0.89; N(l) -1.68 -2.25 1.22; N(l) 1.89 2.24 1.42; N(l) -3.29 2.26 0.05"}, "run_times": ["a search for a fragment's layers with the learned potential PET-MAD (120 atoms): 3,368 s on 16 vCPUs (AMD EPYC).", "anneals by molecular dynamics, and relaxations with a learned potential, and not DFT (92 atoms): 101 s on one shared H100.", "relaxations with a learned potential, and not DFT, 2 runs (92 to 96 atoms): 1 to 2 s each on one shared H100.", "rev-vdW-DF2 relaxation of a slab in our DFT code, 9 runs (92 to 96 atoms): 97 to 496 s each on 16 vCPUs (AMD EPYC, Intel Xeon).", "rev-vdW-DF2 single point on a slab in our DFT code, with a search for lower electronic states, 3 runs (92 to 96 atoms): 28 to 756 s each on 16 vCPUs (AMD EPYC, Intel Xeon).", "a search for a fragment's poses with the learned potential PET-MAD (76 atoms): 95 s on 16 vCPUs (AMD EPYC).", "a search for a fragment's poses among spectators with the learned potential PET-MAD (96 atoms): 613 s on 16 vCPUs (Intel Xeon).", "r²SCAN+rVV10 single point on a slab in our DFT code, with a search for lower electronic states, 2 runs (92 to 96 atoms): 278 to 553 s each on 16 vCPUs (AMD EPYC, Intel Xeon).", "optB88-vdW single point on a slab in our DFT code, with a search for lower electronic states, 2 runs (92 to 96 atoms): 78 to 80 s each on 16 vCPUs (AMD EPYC, Intel Xeon).", "RPBE single point on a slab in our DFT code, with a search for lower electronic states, 2 runs (92 to 96 atoms): 33 to 49 s each on 16 vCPUs (AMD EPYC).", "rev-vdW-DF2 force constants of an adsorbate by finite differences in our DFT code (96 atoms): 996 s on 16 vCPUs (Intel Xeon)."]}